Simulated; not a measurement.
{"formula": "ZrSiS", "space_group": "P4/nmm", "property": "the elastic constants, and the bulk, shear and Young's moduli", "method": {"name": "small strains, starting from the crystal as relaxed in PBEsol", "program": "our DFT code", "run_in": "PBEsol", "as_run": ["Our DFT code strained the relaxed crystal, in PBEsol."], "in_general": "The cell is strained slightly along each independent direction, its atoms are relaxed, and the elastic constants are read from the stresses, in the ground state's own method and magnetic order. The moduli are Hill's means for a dense polycrystal at 0 K. They say how a perfect crystal gives at first, and nothing of when it yields or breaks. Our DFT code, VASP or ABINIT gives the forces and stresses, and our own scripts fit the constants to them. Outside our DFT code they also relax the atoms, and they correct VASP's stress for its cutoff."}, "notes": ["Our DFT code strained the relaxed crystal, in PBEsol."], "values": {"bulk_modulus_in_GPa": 141, "shear_modulus_in_GPa": 97, "Young's_modulus_in_GPa": 237}, "structure": {"origin_choice": 2, "cell": {"a": 3.517, "c": 8.037}, "sites": [["Zr", "2c", 0.25, 0.25, 0.2707], ["Si", "2a", 0.75, 0.25, 0], ["S", "2c", 0.25, 0.25, 0.6205]], "relaxed_in": "PBEsol", "starting_structure": "a measured one from the Crystallography Open Database"}, "notes_on_the_results": {"notes": ["Elastic constants in GPa (atoms relaxed under strains of about 2%, x along a and y in the plane of a and b): C₁₁ = 273, C₁₂ = 83.5, C₁₃ = 82.5, C₃₃ = 230, C₄₄ = 89.7, C₆₆ = 139.", "A polycrystal, by Hill's mean: bulk modulus 141 GPa, shear modulus 97.1 GPa, Young's modulus 237 GPa, Poisson's ratio 0.22."]}, "run_times": {"this_calculation": ["Our DFT code, PBEsol relaxation in a fixed cell for the elastic constants, 4 runs (6 atoms, 3,249 k-points): from 13 s (3 steps) to 41 s (5 steps) on 16 vCPUs (AMD EPYC), summing to 1.9 min."]}}